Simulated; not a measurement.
{"formula": "Ag2ZrF7", "space_group": "C2/c", "property": "magnetic ordering temperature, exchange couplings and magnons", "method": {"name": "r²SCAN fit to collinear orders' energies, with a classical Monte Carlo", "program": "The DFT code and UppASD 6.0.2", "known_error": "Our tests had too few crystals with such spins to give its error."}, "notes": ["Those differ slightly, which adds to the error of any difference between the runs, and can by itself fail a check.", "These values belong to the calculated collinear order, which may well not be the real one, and another order would have others.", "The Curie–Weiss temperature is much rougher than an ordering temperature, and can have the wrong sign where couplings compete.", "A coupling's neighbours are the number of such pairs that an atom of its first site has, on average.", "With the same couplings, quantum spins S would have mean-field and Curie–Weiss temperatures (S + 1)/S times as large as these classical ones.", "The remaining notes are on the crystal's structure and ground state.", "r²SCAN can choose the wrong magnetic order, or give one to a crystal that really has none."], "caution": "Some of these results are doubtful; see the notes after them.", "values": {"curie_temperature_K": null, "mean_field_temperature_K": null, "curie_weiss_temperature_K": 292, "model_keeps_the_order": true, "magnon_bandwidth_meV": null, "mean_spins_with_what_they_induce_μB": {"Ag": 0.5}, "chief_couplings": [{"pair": "Ag–Ag", "distance_Å": 4.09, "neighbours": 1, "J_meV": 75.4}]}, "structure": {"cell": {"a": 11.917, "b": 6.282, "c": 7.421, "beta": 120.16}, "sites": [["Ag", "8f", 0.1642, -0.004, 0.228], ["Zr", "4e", 0, 0.5062, 0.25], ["F", "4e", 0, 0.8852, 0.25], ["F", "8f", 0.076, 0.3576, 0.0548], ["F", "8f", 0.1218, 0.2631, 0.4207], ["F", "8f", 0.1845, 0.3681, 0.8259]], "relaxed_in": "r²SCAN", "starting_structure": "a calculated one from the Alexandria database"}, "ground_state": {"method": "r²SCAN", "program": "dft", "energy_above_hull_meV_per_atom": 16, "magnetic_order": "ferromagnetic", "kind_of_order_is_decided_in_this_method": false}, "notes_on_the_results": {"notes": ["The couplings are from the energies of collinear orders, with the relaxed crystal held. 25 runs were made, in cells of up to 40 atoms, of which 3 are left out, for moments that changed their sizes or directions. The k-meshes have 36 to 72 points.", "They are fitted to E = −Σ J e·e over pairs of unit vectors, so a positive J favours parallel spins. There are 7 couplings, out to 5.7 Å, which take in those of longer bonds. Of the couplings, 6 are too small to tell from none, and taken as none. The fit misses the energies by 1.2 meV per spin, where those energies span 78 meV per spin. So large a misfit could hide weak couplings that matter, so the results are rough. Divalent silver is like divalent copper, for which KCuF₃ came out over four times too warm, and it has hardly been tested here.", "All of one atom's couplings add up to: Ag +75.4 meV.", "In the model this order is stable against every small turn, so no spiral, canting or other order lies lower.", "In a classical Monte Carlo (UppASD) it is disordered even at a twenty-fifth of the 292 K of mean field, so no ordering temperature or magnons are given. Its couplings of over a twentieth of the strongest join the spins only into small groups.", "The remaining notes are on the crystal's structure and ground state.", "The magnetic order is undecided, since the lowest states are too close to rank with confidence.", "The gap depends on the order: in r²SCAN and on the same k-points, another state, with opposed spins and no net moment, has a gap that is 0.12 eV wider.", "Without a U, the gap in r²SCAN of a compound with moments on an open d shell can be several times too narrow."]}, "run_times": {"this_property": ["r²SCAN single point, 19 runs (spin-polarised): from 33 s (40 atoms, 36 k-points) to 4.1 min (40 atoms, 48 k-points) on 16 vCPUs (AMD EPYC), summing to 26 min.", "r²SCAN single point, 11 runs (spin-polarised): from 11 s (20 atoms, 72 k-points) to 46 s (40 atoms, 48 k-points) on 16 vCPUs, summing to 5.1 min.", "UppASD, classical Heisenberg Monte Carlo temperature scan with the model's ground state and spin waves (4 spins and 2 couplings per cell, supercells of some thousands of spins): 6 s on 16 vCPUs (AMD EPYC).", "Together these used 8.4 vCPU-hours."]}}